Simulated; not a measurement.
{"material": "amorphous Fe₆₀B₂₀Ni₂₀", "nominal_atomic_percent": {"B": 20.0, "Fe": 60.0, "Ni": 20.0}, "how_its_cells_were_made": "The learned potential PET-OMat-S 1.0 cooled 4 melts of about 100 atoms (starting temperature 2400 to 2700 K) at 66 to 73 K/ps, with its pressure corrected to DFT's, to 45% of their starting temperature, and then to 300 K in a few ps. VASP, in r²SCAN at one k-point, with collinear spin from a ferromagnetic start, then relaxed each glass's atoms and volume at 0 K. So fast a quench leaves more disorder than a real glass has, and the composition may really crystallise or unmix.", "cell": "Number 4 of 4. One cell's values scatter about the glass's.", "atoms_in_the_cell": {"B": 20, "Fe": 60, "Ni": 20}, "structure": {"method": "A learned potential's quench, relaxed in r²SCAN by VASP.", "cubic_cell_side_angstrom": 10.142, "positions_angstrom": {"B": [[9.01, 4.17, 8.08], [6.67, 7.74, 0.97], [9.85, 0.31, 0.48], [6.43, 2.74, 5.81], [7.27, 4.62, 0.37], [3.66, 0.1, 4.33], [5.19, 3.36, 7.14], [3.53, 5.58, 8.83], [1.12, 10.01, 6.43], [1.64, 7.51, 4.11], [9.81, 4.86, 2.14], [0.65, 2.59, 5.44], [3.39, 8.37, 0.63], [6.24, 8.69, 4.43], [8.59, 9.49, 5.83], [5.11, 1.39, 1.84], [4.4, 6.28, 2.99], [2.15, 1.84, 9.31], [4.14, 7.39, 6.13], [7.02, 6.18, 6.55]], "Fe": [[3.35, 0.04, 9.81], [5.25, 4.23, 9.23], [8.12, 9.56, 3.73], [1.95, 4.09, 9.23], [5.67, 6.66, 4.94], [7.49, 5.91, 8.76], [8.64, 6.02, 3.73], [4.46, 1.78, 5.75], [3.16, 6.07, 4.82], [1.29, 8.97, 1.02], [9.4, 4.47, 0.04], [1.68, 9.62, 3.5], [3.22, 3.99, 7.14], [9.9, 0.8, 5.05], [8.39, 2.08, 3.85], [3.48, 1.97, 3.14], [10.04, 7.72, 2.7], [5.34, 9.89, 8.53], [5.96, 5.85, 1.15], [7.65, 3.05, 9.31], [7.32, 9.73, 7.37], [4.96, 7.14, 9.57], [7.32, 1.32, 1.74], [8.79, 2.58, 6.52], [8.31, 9.09, 1.3], [3.0, 0.15, 7.39], [1.26, 5.55, 3.29], [8.41, 6.47, 1.02], [3.98, 2.1, 8.35], [9.86, 4.06, 4.32], [0.83, 6.14, 0.84], [3.51, 9.95, 2.03], [2.45, 8.54, 5.71], [1.1, 8.21, 7.64], [3.52, 2.62, 0.72], [9.73, 8.21, 9.66], [1.56, 1.3, 1.15], [5.97, 2.51, 3.64], [0.14, 5.99, 8.49], [8.88, 5.44, 6.35], [4.93, 9.45, 5.9], [1.47, 1.99, 7.28], [3.63, 4.35, 2.89], [0.01, 2.33, 9.25], [3.98, 8.2, 3.98], [9.51, 2.48, 1.51], [6.07, 7.77, 7.3], [6.99, 0.75, 5.33], [2.32, 3.71, 4.94], [2.57, 7.2, 2.22], [4.88, 4.16, 5.2], [8.78, 7.7, 7.38], [8.02, 0.62, 9.51], [4.95, 5.69, 7.25], [0.67, 4.16, 6.87], [5.8, 9.69, 0.8], [7.01, 4.21, 7.17], [5.7, 1.68, 9.96], [5.68, 3.43, 1.42], [1.03, 0.05, 9.0]], "Ni": [[7.02, 7.55, 2.93], [7.94, 4.12, 2.23], [1.46, 3.83, 1.54], [2.34, 7.18, 9.58], [9.54, 0.25, 7.4], [5.99, 5.07, 3.28], [2.41, 6.19, 7.28], [9.85, 0.32, 2.51], [6.43, 1.78, 7.59], [7.24, 8.32, 9.34], [7.49, 4.16, 4.8], [0.97, 2.18, 3.4], [0.76, 6.3, 5.55], [2.21, 1.1, 5.21], [5.49, 0.1, 3.42], [3.71, 8.16, 7.87], [0.04, 8.53, 5.18], [4.86, 7.85, 1.84], [7.79, 7.69, 5.29], [3.51, 5.3, 0.71]]}}, "density": {"method": "The volume that VASP's r²SCAN gave after the learned potential's quench.", "known_error": "Against 31 measured amorphous metals it was 3% high on average, and its root-mean-square error in a change was 9%.", "g_per_cm3": 7.55}}